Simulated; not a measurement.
{"formula": "Cs2(OH)At", "space_group": "P2_1/m", "property": "effective masses", "method": {"name": "r²SCAN+rVV10 without spin–orbit coupling or phonons, as the bare bands' conductivity masses, averaged over each edge's carriers at 300 K", "program": "The DFT code and BoltzTraP2 26.3.1", "known_error": "Without spin–orbit coupling, masses in compounds of Tl, Pb, Bi, Po or At can be far off, and in our tests on two lead chalcogenides were about four times the measured ones or more."}, "notes": ["A carrier's mass is the harmonic mean over directions.", "The distance to the next band is the least at one k-point, among the states within 0.1 eV of the edge.", "Spin–orbit coupling on its heavy atoms can change the masses markedly.", "Values are capped at 50 mₑ. A heavier mass is only rough, and the interpolation's noise can make it far too light.", "Coordinates of k are in the reciprocal axes of the conventional cell.", "The remaining notes are on the crystal's structure and ground state.", "Nearly all the compounds of At from which the hull is built are copies of like elements' compounds, so a missing competing phase is likelier than usual.", "Spin–orbit coupling, left out unless a result names it, is strong in At. In our r²SCAN tests it raised four astatides' formation energies by 0.2 eV per At atom, lowered KAtF₄'s by as much, and narrowed the astatides' gaps by up to 0.9 eV.", "The gap in r²SCAN+rVV10 is typically 20 to 30% too narrow, by our tests.", "With spin–orbit coupling a gap in r²SCAN+rVV10 is usually too narrow, so it needn't be nearer the real one than the gap without."], "caution": "Some of these results are doubtful; see the notes after them.", "structure": {"cell": {"a": 7.803, "b": 4.682, "c": 10.081, "beta": 109.5}, "sites": [["Cs", "2e", 0.1917, 0.25, 0.3639], ["Cs", "2e", 0.2053, 0.25, 0.9688], ["O", "2e", 0.8231, 0.25, 0.8373], ["H", "2e", 0.6917, 0.25, 0.8006], ["At", "2e", 0.6635, 0.25, 0.3015]], "relaxed_in": "r²SCAN+rVV10", "starting_structure": "a guess, made by putting other elements into another crystal's structure, with its cell estimated from like compounds, by learned potentials and a fit to DFT's volumes"}, "values": {"electron_mass_mₑ": 0.34, "electron_masses_by_direction_mₑ": {"at 9° from a": 0.32, "along b": 0.34, "at 9° from the normal to the ab plane": 0.35}, "electron_density_of_states_mass_mₑ": 0.33, "effective_density_of_conduction_states_at_300_K_per_cm3": 4.8e+18, "conduction_bottom_at": "Γ", "distance_to_the_next_conduction_band_eV": 0.89, "hole_mass_mₑ": 1.2, "hole_masses_by_direction_mₑ": {"along b": 0.46, "along c": 4.6, "normal to the bc plane": "over 50"}, "hole_density_of_states_mass_mₑ": 3.0, "effective_density_of_valence_states_at_300_K_per_cm3": 1.3e+20, "valence_top_at": "zone-boundary point k = (0.5, 0, 0)", "distance_to_the_next_valence_band_eV": 0.0}, "ground_state": {"method": "r²SCAN+rVV10", "program": "dft", "energy_above_hull_meV_per_atom": 23, "magnetic_order": "none"}, "notes_on_the_results": {"notes": ["Holes, whose edge lies at the zone-boundary point k = (0.5, 0, 0): 0.46 mₑ along b, 4.60 along c and 70 normal to the bc plane, with a harmonic mean of 1.24. Their density-of-states mass, with all bands and valleys, is 3.03 mₑ. At the edge's own wavevector, the next band lies 0.11 eV lower. Among the states within 0.1 eV of the edge, that vertical distance falls to zero.", "With spin–orbit coupling the valence top is at Γ, so the holes' masses may differ from these."]}, "run_times": {"this_property": ["r²SCAN+rVV10 single point with band energies, 6 runs (10 atoms, 32 k-points): from 15 s (bands at 46 k-points) to 43 s (bands at 320 k-points) on 16 vCPUs, summing to 2.6 min.", "BoltzTraP2, band interpolation and Boltzmann transport (10 atoms, 5 bands, 743 irreducible k-points): 20 s on 4 vCPUs (AMD EPYC).", "Together these used 44 vCPU-minutes."]}}